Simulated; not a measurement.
{"formula": "NaV3O7", "space_group": "C2", "property": "magnetic ground state among collinear orders", "method": {"name": "r²SCAN+U (U = 1 eV on V)", "program": "dft", "known_error": "On oxides and halides with a U in our tests, it told rightly whether a magnet has a net moment or is an antiferromagnet in 158 of 184, missed measured ordered moments by 0.3 μB on average, and gave an order to 10 of 11 that really have none. Its competing phases and elements may have used any of our builds. Put on one zero, their energies agreed within 0.13 meV per atom in nine of ten, but about one magnetic run in fifty ended in another state."}, "notes": ["The moments are spins alone, and a site's is that within a sphere whose radius is about 0.4 of its atom's shortest bond.", "A label such as V1 counts that element's sites, in the structure's order.", "In our tests on oxides, the gap in r²SCAN with a U missed measured ones by 0.5 eV on average, and was about as often too wide as too narrow."], "caution": "Some of these results are doubtful; see the notes after them.", "structure": {"cell": {"a": 7.155, "b": 8.337, "c": 4.782, "beta": 102.83}, "sites": [["Na", "2a", 0, 0, 0], ["V", "2a", 0, 0.6146, 0], ["V", "4c", 0.2089, 0.2675, 0.4163], ["O", "2b", 0, 0.1784, 0.5], ["O", "4c", 0.1216, 0.7867, 0.2746], ["O", "4c", 0.1474, 0.4449, 0.2537], ["O", "4c", 0.2197, 0.6376, 0.8127]], "relaxed_in": "r²SCAN+U (U = 1 eV on V)", "starting_structure": "a calculated one from the Open Quantum Materials Database"}, "values": {"magnetic_order": "ferromagnetic", "kind_of_order_is_decided_in_this_method": true, "net_moment_μB_per_formula_unit": 2.0, "magnetisation_T": 0.17, "site_moments_μB": {"V1": 1.45, "V2": 0.1}, "list_of_orders": [{"order": "parallel spins", "energy_meV_per_magnetic_atom": 0}, {"order": "spins opposed in half of the V1–V1 pairs at 4.78 Å and 1/4 at 5.49 Å", "energy_meV_per_magnetic_atom": 3.6}, {"order": "spins opposed in none of the V1–V1 pairs at 4.78 Å and half at 5.49 Å", "energy_meV_per_magnetic_atom": 3.7}, {"order": "spins opposed in all of the V1–V1 pairs at 4.78 Å and none at 5.49 Å", "energy_meV_per_magnetic_atom": 4.3}]}, "ground_state": {"method": "r²SCAN+U", "program": "dft", "energy_above_hull_meV_per_atom": 9}, "notes_on_the_results": {"notes": ["By their coarse meshes of k-points, the list's energies can be several meV off.", "This is the lowest state found from eight collinear starts. The list's distances and energies, per magnetic atom, are from rougher runs with fewer k-points, on the structure relaxed from parallel spins. With the full k-points, and relaxed only where that promised a gain, the best other state (spins opposed in none of the pairs at 4.78 Å and half at 5.49 Å) lies 3.7 meV per magnetic atom higher. The list leaves out further states, from +6.2 up. The atoms that count as magnetic here are 1/3 of the V.", "The electrons with a U may settle in several states, and this is the lowest that a search found in this cell."]}}